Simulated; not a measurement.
{"formula": "ScMoB4", "space_group": "P6/mmm", "property": "electric field gradients and quadrupole couplings", "method": {"name": "r²SCAN", "program": "dft", "known_error": "In our tests on 74 crystals, 83 quadrupole couplings of various elements lay typically 10% from the measured ones, and within 25% four times in five, though small ones can be far off."}, "notes": ["The gradients are for atoms at rest. Vzz is the tensor's principal value of largest size. A coupling is the size of eQVzz/h, for the isotope's tabulated quadrupole moment Q (Stone, IAEA, INDC(NDS)-0833, 2021)."], "caution": "Some of these results are doubtful; see the notes after them.", "values": {"sites": {"Sc": {"Vzz_1e21_V_per_m2": 2.02, "asymmetry": 0.0, "isotope": "45Sc", "quadrupole_coupling_size_MHz": 10.7, "highest_NQR_line_MHz": 2.3}, "Mo": {"Vzz_1e21_V_per_m2": -2.09, "asymmetry": 0.0, "isotope": "95Mo", "quadrupole_coupling_size_MHz": 1.11, "highest_NQR_line_MHz": 0.334}, "B": {"Vzz_1e21_V_per_m2": 0.25, "asymmetry": 0.0, "Vzz_axis": "along c", "isotope": "11B", "quadrupole_coupling_size_MHz": 0.247, "highest_NQR_line_MHz": 0.123}}}, "structure": {"cell": {"a": 3.068, "c": 6.773}, "sites": [["Sc", "1a", 0, 0, 0], ["Mo", "1b", 0, 0, 0.5], ["B", "4h", "1/3", "2/3", 0.2588]], "relaxed_in": "r²SCAN", "starting_structure": "a calculated one from the Open Quantum Materials Database"}, "ground_state": {"method": "r²SCAN", "program": "dft", "energy_above_hull_meV_per_atom": 74, "magnetic_order": "none"}, "notes_on_the_results": {"notes": ["By Löwdin's projections, B's p orbital along the axis of Vzz holds 0.91 electrons, and the two across it 0.85 each on average. These counts move charge from anions to cations, so they compare only between sites with like neighbours, and to about 0.03 electron. In our tests an imbalance of under 0.2 electron followed the gradient poorly.", "At Sc and Mo, a coarser mesh of k-points may change the gradient by up to a quarter, or by 0.04 × 10²¹ V/m² where it is small.", "The remaining notes are on the crystal's structure and ground state.", "Another structure of this formula, one from OQMD in space group Immm, lies 40 meV per atom below the crystal."]}, "run_times": {"this_property": ["r²SCAN single point with electric field gradients, 2 runs (6 atoms): 9 s (4,410 k-points) and 15 s (8,748 k-points) on 4 vCPUs.", "r²SCAN single point (6 atoms, 2,048 k-points): 9 s on 4 vCPUs (Intel Xeon).", "Together these used 2.2 vCPU-minutes."]}}